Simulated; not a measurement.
{"formula": "CsRbTeSe", "space_group": "P3m1", "property": "relaxed structure and formation energy", "method": {"name": "r²SCAN+rVV10", "program": "dft"}, "notes": ["A learned potential took the relaxation's first steps, and DFT finished it. No distortion of lower symmetry was looked for, except any that an order of spins or orbitals brings, so the crystal may be unstable against one.", "The values with spin–orbit coupling rest on a further run, with no atom moved. All the others leave it out.", "The hull is built from a list of measured and predicted phases of these elements, in the same method. Most of those were relaxed by a learned potential and then loosely by DFT, which in a few left the potential's cell as it was.", "The formation energy is relative to bcc Cs, bcc Rb, trigonal Te and trigonal Se.", "Our list of phases has no other structure of this formula, so none was compared.", "Without spin–orbit coupling, a narrow gap in r²SCAN+rVV10 of a compound of Sb, Te, Hg or Tl can be too wide as well as too narrow.", "With spin–orbit coupling a gap in r²SCAN+rVV10 is usually too narrow, so it needn't be nearer the real one than the gap without."], "values": {"formation_energy_eV_per_atom": -1.075, "energy_above_hull_meV_per_atom": 37, "cohesive_energy_eV_per_atom": 2.78, "band_gap_eV": 0.9, "gap_is_direct": false, "least_direct_gap_eV": 1.34, "density_g_per_cm3": 3.94, "volume_Å3_per_atom": 44.72, "magnetic_order": "none", "formation_energy_with_spin_orbit_eV_per_atom": -1.074, "band_gap_with_spin_orbit_eV": 0.72, "least_direct_gap_with_spin_orbit_eV": 1.18, "dimensions_of_bonding": 3, "is_polar": true, "nearest_neighbours_Å": {"Te–Se": 2.61, "Rb–Se": 3.49, "Cs–Se": 3.7}, "neighbours": {"Cs": "3 Se at 3.70 Å and 3 Te at 3.88 Å", "Rb": "3 Se at 3.49 Å and 3 Te at 3.61 Å", "Te": "1 Se at 2.61 Å, 3 Rb at 3.61 Å and 3 Cs at 3.88 Å", "Se": "1 Te at 2.61 Å, 3 Rb at 3.49 Å and 3 Cs at 3.70 Å"}, "lowest_mixture_of_other_formulas": [{"formula": "Cs2TeSe", "space_group": "Pnma", "share_of_atoms": 0.5, "formation_energy_eV_per_atom": -1.142, "structure_is_from": "OQMD"}, {"formula": "Rb2TeSe", "space_group": "Pnma", "share_of_atoms": 0.5, "formation_energy_eV_per_atom": -1.082, "structure_is_from": "Alexandria"}], "energy_above_that_mixture_meV_per_atom": 37}, "structure": {"cell": {"a": 5.71, "c": 6.335}, "sites": [["Cs", "1a", 0, 0, 0], ["Rb", "1b", "1/3", "2/3", 0.4455], ["Te", "1c", "2/3", "1/3", 0.6779], ["Se", "1c", "2/3", "1/3", 0.2662]], "relaxed_in": "r²SCAN+rVV10", "before_relaxation": {"source": "a calculated one from the Alexandria database", "space_group": "P3m1", "cell": {"a": 5.809, "c": 6.472}, "sites": [["Cs", "1a", 0, 0, 0], ["Rb", "1b", "1/3", "2/3", 0.4588], ["Te", "1c", "2/3", "1/3", 0.6832], ["Se", "1c", "2/3", "1/3", 0.276]]}}, "notes_on_the_results": {"notes": ["No moments survive from a start with parallel spins.", "The band gap is indirect, from Γ to A. The least direct gap lies at A."], "on_the_method": {"known_error": "On compounds with a large volume per atom in our tests, it missed measured formation enthalpies by 0.06 eV per atom and volumes by 1.7% on average. Its competing phases and elements may have used any of our builds. Put on one zero, their energies agreed within 0.13 meV per atom in nine of ten, but about one magnetic run in fifty ended in another state."}}, "run_times": {"relaxation_and_ground_state": ["The learned potential PET-MAD, first guess at the structure, which DFT may not use (4 atoms): 11 s on 4 vCPUs (AMD EPYC).", "r²SCAN+rVV10 single point, 2 runs (4 atoms): 10 s (100 k-points) and 15 s (4×4×4 k-mesh, spin-polarised) on 4 vCPUs (Intel Xeon).", "r²SCAN+rVV10 relaxation, 2 runs (4 atoms): 27 s (288 k-points, 5 steps) and 50 s (5×5×5 k-mesh, 6 steps) on 4 vCPUs (Intel Xeon).", "r²SCAN+rVV10 single point with band energies, 2 runs (4 atoms, 144 k-points): 34 s (bands at 38 k-points) and 46 s (bands at 125 k-points) on 4 vCPUs (Intel Xeon).", "r²SCAN+rVV10+SOC single point with band energies (4 atoms, 100 k-points, bands at 9 k-points): 20 s on 4 vCPUs (Intel Xeon).", "r²SCAN+rVV10+SOC single point with band energies (4 atoms, 100 k-points, with a search for the band edges over many further k-points): 8 s on 16 vCPUs (Intel Xeon).", "Together these used 16 vCPU-minutes."]}}